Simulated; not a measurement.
{"material": "Hf₅Si₃ on 4H-SiC(0001)", "family": "contacts to silicon carbide", "design": {"semiconductor": "4H-SiC", "face": "(0001)", "contact": "Hf5Si3"}, "name": "Hf₅Si₃ on 4H-SiC(0001)", "semiconductor": "4H-SiC", "semiconductor_face": "(0001)", "contact": "Hf5Si3", "contact_structure": "Mn₅Si₃ type", "contact_space_group": "P6_3/mcm", "spin": "none, so any magnetic order is left out", "terminating_element": null, "segregated_element": null, "method": "Periodic cells of alternating semiconductor and contact, each with two interfaces and its own orientation of the contact, which takes the strain. The learned potential PET-MAD chose each cell's endings and arrangement. Our DFT code then relaxed all but the semiconductor's middle in r²SCAN (PAW, 480 eV). A barrier joins r²SCAN's Fermi level to the bulk's HSE06 band edges through the electrostatic potential in that middle, with spin–orbit coupling in the valence edge. It is the named face's, and the interface energy is the mean of that face's and the opposite one's. The interface energy is against the bulk semiconductor and the strained contact, whose strain energy is the learned potential's, at the chemical potentials given, which are in the middle of any range that is left free, and against the pure element for any added atoms. That with no reservoir has each cell at the potentials that favour it least, of those that the two crystals allow. A relaxation has settled once its forces are under 0.12 eV/Å and the next step promises under 0.03 eV, or once they are under 0.35 eV/Å and two steps have gained under 0.03 eV.", "check_against_measurements": {"summary": "This method failed its comparison with measurements on such contacts. Against 8 published barriers of cleanly laid or reacted contacts on bare 6H-SiC, it was 0.39 eV off (root mean square), and 0.18 eV too high on average. Seven more, on oxygen-covered 3C-SiC, were 0.71 eV too low. Over all 15, the difference between two contacts was 0.51 eV off, which is worse than the 0.41 eV of predicting none, and had the right sign in only 12 of 23 pairs that differ by 0.2 eV or more. Most compounds, and interface energies, are unchecked. The calculated gaps are 0.11 to 0.14 eV under the measured ones in Hara's thesis (Kyoto University). So these values are this method's, and aren't known to be a real contact's.", "properties": {}}, "notes": ["with one cell, the barrier is that of the arrangement found, and another search could give a different one", "on this polar face the barrier is rough, as the potential's slope in the semiconductor's middle is followed in a straight line to the face", "every interface is clean and at 0 K; the search lets the outer 3 to 4 Å of each crystal mix, which for a reactive metal can take up most or all of the contact, as that may be only 11 Å thick", "the search is short and can miss the lowest arrangement, and the barriers have no image lowering or band bending", "the k-mesh is shifted to leave out the zone's centre, so states at a band's very edge aren't sampled; a negative barrier means that the Fermi level lies in the band, and its size is rough", "VASP supplied the band edges' small steps from the k-mesh to the true extrema, and the spin–orbit shift", "the search could add or remove outer atoms, so the element that meets the contact needn't be the one that usually ends this face"], "electron_barrier_eV": 0.95, "hole_barrier_eV": 2.18, "hse06_band_gap_eV": 3.14, "interface_energy_J_per_m2": 1.75, "interface_energy_with_no_reservoir_J_per_m2": 1.8, "values_are": "means over the cells", "cells_without_a_result": 0, "barrier_standard_error_eV": 0.27, "barrier_standard_error_is": "from the 0.27 eV by which such a contact's cells usually scatter", "chemical_potentials_against_the_elements_eV": {"Si": -0.36, "C": -0.36, "Hf": -1.04}, "cells": [{"contact_face": "(0001)", "contact_strains_percent": [3.5, 3.5], "area_angstrom2": 57.4, "formula": "C63Hf33Si84", "electron_barrier_eV": 0.95, "hole_barrier_eV": 2.18, "interface_energy_J_per_m2": 1.75, "rough_electron_barrier_at_the_opposite_face_eV": 0.78, "k_mesh": [4, 4, 1], "largest_force_eV_per_angstrom": 0.098, "relaxation_settled": true, "thickest_mixed_layer_angstrom": 0.0, "contact_atoms": 54, "contact_atoms_over_3.6_angstrom_from_the_semiconductors": 39, "structure_from_the_learned_potential": {"lattice_angstrom": [[-1.538, 7.991, 0.0], [-6.152, -5.327, 0.0], [0.007, -3.552, 40.596]], "species": ["Hf", "Hf", "Hf", "Si", "Si", "Si", "Hf", "Hf", "Si", "Si", "Si", "Hf", "Hf", "Hf", "C", "C", "C", "C", "C", "C", "C", "Si", "Si", "Si", "Si", "Si", "Si", "Si", "C", "C", "C", "C", "C", "C", "C", "Si", "Si", "Si", "Si", "Si", "Si", "Si", "C", "C", "C", "C", "C", "C", "C", "Si", "Si", "Si", "Si", "Si", "Si", "Si", "C", "C", "C", "C", "C", "C", "C", "Si", "Si", "Si", "Si", "Si", "Si", "Si", "C", "C", "C", "C", "C", "C", "C", "Si", "Si", "Si", "Si", "Si", "Si", "Si", "C", "C", "C", "C", "C", "C", "C", "Si", "Si", "Si", "Si", "Si", "Si", "Si", "C", "C", "C", "C", "C", "C", "C", "Si", "Si", "Si", "Si", "Si", "Si", "Si", "C", "C", "C", "C", "C", "C", "C", "Si", "Si", "Si", "Si", "Si", "Si", "Si", "C", "C", "C", "C", "C", "C", "C", "Si", "Si", "Si", "Si", "Si", "Si", "Si", "Hf", "Hf", "Hf", "Si", "Si", "Si", "Hf", "Hf", "Si", "Si", "Si", "Hf", "Hf", "Hf", "Hf", "Hf", "Si", "Si", "Hf", "Hf", "Hf", "Si", "Hf", "Hf", "Si", "Hf", "Si", "Si", "Hf", "Hf", "Hf", "Hf", "Si", "Si", "Hf", "Hf", "Hf", "Si", "Hf", "Hf"], "cartesian_positions_angstrom": [[-0.412, 1.991, -14.76], [-3.052, 6.645, -14.762], [-5.766, 2.029, -14.76], [-3.02, 1.033, -14.745], [-7.072, -0.466, -14.747], [-3.748, -3.227, -14.743], [-3.074, 3.554, -13.453], [-4.615, -0.889, -12.469], [-3.864, 5.744, -12.266], [-4.577, 1.776, -12.262], [-0.783, 3.13, -12.258], [-1.849, 0.68, -12.183], [-1.202, 6.044, -12.185], [-6.177, 3.925, -12.18], [-1.54, 7.988, -10.506], [-3.04, 5.38, -10.434], [-4.681, 2.667, -10.434], [-1.511, 2.601, -10.43], [-6.128, -0.013, -10.374], [-3.099, -0.018, -10.373], [-4.619, -2.641, -10.372], [-3.122, 1.783, -9.793], [-1.527, 4.394, -9.794], [-4.583, 4.47, -9.794], [-6.142, -3.563, -9.738], [-1.538, -0.877, -9.74], [-6.165, 1.768, -9.739], [-4.616, -0.891, -9.704], [-3.079, 1.783, -7.897], [-4.605, 4.434, -7.898], [-1.546, 4.431, -7.898], [-6.15, -3.565, -7.864], [-1.531, -0.882, -7.865], [-6.163, 1.777, -7.865], [-4.614, -0.89, -7.841], [-3.076, 3.549, -7.245], [-1.54, 6.206, -7.238], [-6.145, 3.551, -7.238], [-1.543, 0.89, -7.237], [-6.157, -1.781, -7.235], [-3.071, -1.782, -7.235], [-4.614, 0.892, -7.235], [-1.541, 0.888, -5.351], [-3.076, 3.551, -5.354], [-6.155, -1.777, -5.35], [-1.537, 6.212, -5.352], [-3.073, -1.78, -5.35], [-4.612, 0.891, -5.35], [-6.149, 3.553, -5.352], [-6.152, -3.552, -4.722], [-1.539, 4.438, -4.72], [-4.614, -0.889, -4.723], [-6.151, 1.776, -4.721], [-1.538, -0.89, -4.721], [-3.076, 1.777, -4.72], [-4.612, 4.438, -4.72], [-6.152, -3.552, -2.836], [-1.538, 4.44, -2.836], [-4.614, -0.888, -2.836], [-6.152, 1.776, -2.836], [-1.538, -0.888, -2.836], [-3.076, 1.776, -2.836], [-4.614, 4.44, -2.836], [-4.614, -2.664, -2.205], [-6.152, 0.0, -2.205], [-3.076, 0.0, -2.205], [-4.614, 2.664, -2.205], [0.0, 0.0, -2.205], [-1.538, 2.664, -2.205], [-3.076, 5.327, -2.205], [-4.614, -2.664, -0.312], [-6.152, 0.0, -0.312], [-3.076, 0.0, -0.312], [-4.614, 2.664, -0.312], [0.0, 0.0, -0.312], [-1.538, 2.664, -0.312], [-3.076, 5.327, -0.312], [-6.152, -3.552, 0.312], [-1.538, 4.44, 0.312], [-4.614, -0.888, 0.312], [-6.152, 1.776, 0.312], [-1.538, -0.888, 0.312], [-3.076, 1.776, 0.312], [-4.614, 4.44, 0.312], [-6.152, -3.552, 2.199], [-1.538, 4.44, 2.199], [-4.614, -0.888, 2.199], [-6.152, 1.776, 2.199], [-1.538, -0.888, 2.199], [-3.076, 1.776, 2.199], [-4.614, 4.44, 2.199], [-1.538, 0.888, 2.83], [-3.076, 3.552, 2.83], [-6.152, -1.776, 2.83], [-1.538, 6.215, 2.83], [-3.076, -1.776, 2.83], [-4.614, 0.888, 2.83], [-6.152, 3.552, 2.83], [-1.536, 0.881, 4.726], [-3.068, 3.554, 4.734], [-6.155, -1.769, 4.734], [-1.54, 6.211, 4.734], [-3.083, -1.771, 4.727], [-4.606, 0.895, 4.727], [-6.152, 3.553, 4.726], [-6.156, -3.548, 5.336], [-1.537, 4.441, 5.375], [-4.62, -0.875, 5.35], [-6.15, 1.772, 5.336], [-1.545, -0.898, 5.349], [-3.062, 1.778, 5.35], [-4.61, 4.444, 5.336], [-6.158, -3.547, 7.22], [-6.15, 1.77, 7.221], [-4.606, 4.446, 7.22], [-1.549, -0.908, 7.251], [-4.624, -0.866, 7.251], [-3.051, 1.778, 7.251], [-1.537, 4.441, 7.307], [-1.539, 7.99, 7.816], [-4.614, -2.66, 7.816], [-4.609, 2.666, 7.818], [-3.074, 0.003, 7.871], [-3.092, 5.314, 7.917], [-1.515, 2.657, 7.917], [-6.154, 0.024, 7.917], [-7.69, 2.661, 9.672], [-4.617, -2.66, 9.672], [-4.61, 2.667, 9.674], [-3.075, 0.003, 9.786], [-3.105, 5.306, 9.88], [-6.156, 0.035, 9.88], [-1.505, 2.651, 9.881], [-1.519, -0.861, 10.37], [-4.6, -0.916, 10.37], [-3.107, 1.781, 10.376], [-6.15, 1.891, 10.391], [-6.053, -3.611, 10.394], [-4.715, 4.386, 10.394], [-1.537, 4.441, 10.494], [-3.376, 5.118, 12.563], [-1.203, 2.513, 12.563], [-6.18, 0.372, 12.566], [-0.663, -0.453, 12.614], [-4.665, -1.854, 12.618], [-3.892, 2.314, 12.622], [-6.153, 3.557, 13.225], [-3.07, 0.006, 13.663], [-0.912, 1.306, 15.075], [-3.02, -2.513, 15.078], [-5.276, 1.221, 15.078], [-1.943, 6.46, 15.131], [-3.069, 3.084, 15.13], [-5.733, -1.533, 15.132], [-6.145, 3.558, 16.319], [-3.07, 0.004, 16.437], [-0.58, -0.43, 17.776], [-3.935, 2.376, 17.777], [-3.498, 5.125, 17.775], [-6.107, 0.482, 17.774], [-1.138, 2.402, 17.775], [-4.688, -1.93, 17.779], [-3.068, 0.005, 19.129], [-6.145, 3.556, 19.112], [-2.989, -2.516, 20.476], [-3.099, 3.092, 20.477], [-5.29, 1.197, 20.478], [-0.924, 1.33, 20.478], [-5.727, -1.566, 20.478], [-1.917, 6.479, 20.479], [-6.145, 3.558, 21.861], [-3.069, 0.002, 21.827], [-0.57, -0.436, 23.18], [-3.938, 2.385, 23.179], [-3.498, 5.123, 23.18], [-6.108, 0.48, 23.181], [-1.139, 2.401, 23.18], [-4.696, -1.94, 23.181], [-3.069, 0.003, 24.475], [-6.145, 3.553, 24.696]]}, "structure_relaxed_in_r2scan": {"lattice_angstrom": [[-1.538, 7.991, 0.0], [-6.152, -5.327, 0.0], [0.008, -3.571, 40.679]], "species": ["Hf", "Hf", "Hf", "Si", "Si", "Si", "Hf", "Hf", "Si", "Si", "Si", "Hf", "Hf", "Hf", "C", "C", "C", "C", "C", "C", "C", "Si", "Si", "Si", "Si", "Si", "Si", "Si", "C", "C", "C", "C", "C", "C", "C", "Si", "Si", "Si", "Si", "Si", "Si", "Si", "C", "C", "C", "C", "C", "C", "C", "Si", "Si", "Si", "Si", "Si", "Si", "Si", "C", "C", "C", "C", "C", "C", "C", "Si", "Si", "Si", "Si", "Si", "Si", "Si", "C", "C", "C", "C", "C", "C", "C", "Si", "Si", "Si", "Si", "Si", "Si", "Si", "C", "C", "C", "C", "C", "C", "C", "Si", "Si", "Si", "Si", "Si", "Si", "Si", "C", "C", "C", "C", "C", "C", "C", "Si", "Si", "Si", "Si", "Si", "Si", "Si", "C", "C", "C", "C", "C", "C", "C", "Si", "Si", "Si", "Si", "Si", "Si", "Si", "C", "C", "C", "C", "C", "C", "C", "Si", "Si", "Si", "Si", "Si", "Si", "Si", "Hf", "Hf", "Hf", "Si", "Si", "Si", "Hf", "Hf", "Si", "Si", "Si", "Hf", "Hf", "Hf", "Hf", "Hf", "Si", "Si", "Hf", "Hf", "Hf", "Si", "Hf", "Hf", "Si", "Hf", "Si", "Si", "Hf", "Hf", "Hf", "Hf", "Si", "Si", "Hf", "Hf", "Hf", "Si", "Hf", "Hf"], "cartesian_positions_angstrom": [[-0.412, 2.003, -14.816], [-3.066, 6.646, -14.819], [-5.779, 2.057, -14.802], [-3.031, 1.058, -14.789], [-7.079, -0.438, -14.79], [-3.754, -3.197, -14.788], [-3.069, 3.562, -13.503], [-4.611, -0.881, -12.434], [-3.86, 5.731, -12.284], [-4.555, 1.793, -12.288], [-0.801, 3.147, -12.284], [-1.876, 0.664, -12.231], [-1.175, 6.035, -12.23], [-6.182, 3.969, -12.236], [-1.537, 7.987, -10.494], [-3.053, 5.374, -10.43], [-4.668, 2.656, -10.432], [-1.505, 2.617, -10.432], [-6.127, -0.012, -10.367], [-3.095, -0.018, -10.367], [-4.618, -2.642, -10.366], [-3.111, 1.784, -9.797], [-1.529, 4.402, -9.796], [-4.588, 4.461, -9.796], [-6.141, -3.561, -9.75], [-1.539, -0.878, -9.75], [-6.16, 1.767, -9.751], [-4.614, -0.89, -9.698], [-3.076, 1.784, -7.894], [-4.605, 4.434, -7.893], [-1.546, 4.433, -7.893], [-6.15, -3.564, -7.863], [-1.53, -0.882, -7.864], [-6.162, 1.778, -7.864], [-4.613, -0.89, -7.838], [-3.076, 3.55, -7.248], [-1.539, 6.211, -7.24], [-6.148, 3.551, -7.24], [-1.54, 0.889, -7.24], [-6.157, -1.781, -7.24], [-3.069, -1.78, -7.24], [-4.614, 0.894, -7.24], [-1.542, 0.889, -5.347], [-3.076, 3.551, -5.352], [-6.156, -1.777, -5.348], [-1.538, 6.211, -5.347], [-3.073, -1.78, -5.348], [-4.612, 0.891, -5.349], [-6.149, 3.553, -5.347], [-6.153, -3.552, -4.723], [-1.54, 4.438, -4.721], [-4.614, -0.889, -4.726], [-6.151, 1.776, -4.723], [-1.537, -0.889, -4.723], [-3.076, 1.777, -4.721], [-4.612, 4.438, -4.721], [-6.152, -3.552, -2.836], [-1.538, 4.44, -2.836], [-4.614, -0.888, -2.836], [-6.152, 1.776, -2.836], [-1.538, -0.888, -2.836], [-3.076, 1.776, -2.836], [-4.614, 4.44, -2.836], [-4.614, -2.664, -2.205], [-6.152, 0.0, -2.205], [-3.076, 0.0, -2.205], [-4.614, 2.664, -2.205], [0.0, 0.0, -2.205], [-1.538, 2.664, -2.205], [-3.076, 5.327, -2.205], [-4.614, -2.664, -0.312], [-6.152, 0.0, -0.312], [-3.076, 0.0, -0.312], [-4.614, 2.664, -0.312], [0.0, 0.0, -0.312], [-1.538, 2.664, -0.312], [-3.076, 5.327, -0.312], [-6.152, -3.552, 0.312], [-1.538, 4.44, 0.312], [-4.614, -0.888, 0.312], [-6.152, 1.776, 0.312], [-1.538, -0.888, 0.312], [-3.076, 1.776, 0.312], [-4.614, 4.44, 0.312], [-6.152, -3.552, 2.199], [-1.538, 4.44, 2.199], [-4.614, -0.888, 2.199], [-6.152, 1.776, 2.199], [-1.538, -0.888, 2.199], [-3.076, 1.776, 2.199], [-4.614, 4.44, 2.199], [-1.538, 0.888, 2.83], [-3.076, 3.552, 2.83], [-6.152, -1.776, 2.83], [-1.538, 6.215, 2.83], [-3.076, -1.776, 2.83], [-4.614, 0.888, 2.83], [-6.152, 3.552, 2.83], [-1.537, 0.879, 4.72], [-3.069, 3.549, 4.728], [-6.154, -1.77, 4.728], [-1.543, 6.208, 4.728], [-3.082, -1.774, 4.72], [-4.608, 0.891, 4.719], [-6.151, 3.55, 4.721], [-6.157, -3.55, 5.334], [-1.538, 4.438, 5.371], [-4.616, -0.878, 5.349], [-6.152, 1.768, 5.334], [-1.546, -0.898, 5.35], [-3.065, 1.771, 5.35], [-4.608, 4.441, 5.334], [-6.159, -3.55, 7.21], [-6.152, 1.765, 7.209], [-4.606, 4.441, 7.21], [-1.548, -0.904, 7.246], [-4.617, -0.875, 7.242], [-3.06, 1.771, 7.244], [-1.539, 4.437, 7.296], [-1.536, 7.989, 7.818], [-4.613, -2.669, 7.817], [-4.616, 2.662, 7.818], [-3.075, -0.002, 7.887], [-3.092, 5.318, 7.908], [-1.524, 2.65, 7.906], [-6.148, 0.013, 7.902], [-7.684, 2.666, 9.666], [-4.61, -2.673, 9.662], [-4.622, 2.661, 9.666], [-3.075, -0.002, 9.813], [-3.103, 5.318, 9.861], [-6.141, 0.019, 9.848], [-1.52, 2.641, 9.854], [-1.492, -0.85, 10.401], [-4.603, -0.95, 10.399], [-3.132, 1.794, 10.399], [-6.16, 1.874, 10.391], [-6.052, -3.601, 10.394], [-4.71, 4.374, 10.401], [-1.533, 4.437, 10.485], [-3.364, 5.085, 12.566], [-1.174, 2.517, 12.574], [-6.215, 0.381, 12.594], [-0.667, -0.448, 12.645], [-4.642, -1.848, 12.647], [-3.893, 2.317, 12.642], [-6.146, 3.572, 13.314], [-3.071, 0.022, 13.712], [-0.9, 1.312, 15.101], [-3.033, -2.504, 15.094], [-5.272, 1.249, 15.109], [-1.949, 6.484, 15.16], [-3.058, 3.084, 15.146], [-5.747, -1.508, 15.146], [-6.148, 3.569, 16.36], [-3.068, 0.023, 16.459], [-0.583, -0.423, 17.817], [-3.932, 2.387, 17.805], [-3.476, 5.131, 17.811], [-6.118, 0.49, 17.82], [-1.138, 2.413, 17.814], [-4.686, -1.916, 17.816], [-3.067, 0.026, 19.155], [-6.146, 3.557, 19.149], [-3.004, -2.508, 20.506], [-3.103, 3.091, 20.502], [-5.301, 1.207, 20.511], [-0.917, 1.35, 20.51], [-5.742, -1.546, 20.506], [-1.93, 6.496, 20.504], [-6.147, 3.557, 21.899], [-3.066, 0.02, 21.847], [-0.578, -0.436, 23.199], [-3.932, 2.389, 23.201], [-3.486, 5.122, 23.21], [-6.117, 0.488, 23.202], [-1.136, 2.404, 23.213], [-4.686, -1.93, 23.208], [-3.07, 0.02, 24.508], [-6.153, 3.566, 24.712]]}}], "notes_on_the_results": {"notes": ["the search could add or remove atoms at the chemical potentials given, as if from a reservoir, and the interface energy includes what that gained; had the two crystals been their only source, with pure elements left over, the same cells would give 1.80 J/m², or less if those elements reacted in turn"]}, "run_times": ["structure search with the learned potential PET-MAD (180 atoms): 674 s on 16 vCPUs (AMD EPYC).", "r²SCAN relaxation in our DFT code (180 atoms): 233 s on 16 vCPUs (AMD EPYC).", "r²SCAN single point in our DFT code (180 atoms): 1,284 s on 16 vCPUs (Intel Xeon)."]}